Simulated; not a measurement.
{"formula": "NbOBr2", "space_group": "C2", "property": "Raman spectrum", "method": {"name": "harmonic modes at Γ, from force constants by displacements in r²SCAN+rVV10, and Born charges and Raman tensors by perturbation theory in r²SCAN, with Placzek's formula for a powder's areas at 532 nm and 300 K, off resonance", "program": "The DFT code, with our own scripts for the modes, their symmetries and their areas", "known_error": "In our tests on 40 insulators, half of 110 measured Raman lines were met within 1.4%, and nine in ten within 7%; the line of largest area was the one that is measured strongest in 8 of 10 crystals (whose spectra we took from memory), and no efficiency was set against a measured one."}, "notes": ["Strongest means of largest area. Widths aren't calculated, and a narrow line may stand taller.", "Only a few kinds of bond are examined in naming a mode's motion, so it may also stretch others.", "Stability away from Γ wasn't calculated."], "caution": "Some of these results are doubtful; see the notes after them.", "structure": {"cell": {"a": 13.946, "b": 3.874, "c": 7.015, "beta": 105.41}, "sites": [["Nb", "4c", 0.0004, 0, 0.2858], ["O", "4c", 0.001, 0.5308, 0.2789], ["Br", "4c", 0.1323, 0.0418, 0.0688], ["Br", "4c", 0.1557, 0.0362, 0.584]], "relaxed_in": "r²SCAN+rVV10", "starting_structure": "a calculated one from the Materials Project"}, "values": {"lines_allowed_by_symmetry": 21, "strongest_line_cm-1": 508, "strongest_line_percent_of_area": 30, "strongest_line_efficiency_1e-9_per_cm_per_sr": 2600, "total_efficiency_1e-9_per_cm_per_sr": 8600, "lines": [{"frequency_cm-1": 75, "symmetry": "B", "area_percent_of_strongest": "<1", "kinetic_energy_and_motion": "Br 100%"}, {"frequency_cm-1": 83, "symmetry": "A", "area_percent_of_strongest": 2, "kinetic_energy_and_motion": "Br 98%"}, {"frequency_cm-1": 91, "symmetry": "B", "area_percent_of_strongest": 6, "kinetic_energy_and_motion": "Br 100%"}, {"frequency_cm-1": 99, "symmetry": "B", "area_percent_of_strongest": 3, "kinetic_energy_and_motion": "Nb 89%"}, {"frequency_cm-1": 100, "symmetry": "A", "area_percent_of_strongest": "<1", "kinetic_energy_and_motion": "Br 67%, Nb 20%"}, {"frequency_cm-1": 110, "symmetry": "A", "area_percent_of_strongest": 83, "kinetic_energy_and_motion": "Nb 55%, Br 42%"}, {"frequency_cm-1": 133, "symmetry": "A", "area_percent_of_strongest": 8, "kinetic_energy_and_motion": "Br 76%"}, {"frequency_cm-1": 135, "symmetry": "A", "area_percent_of_strongest": 6, "kinetic_energy_and_motion": "Br 74%"}, {"frequency_cm-1": 158, "symmetry": "B", "area_percent_of_strongest": 4, "kinetic_energy_and_motion": "Br 59%, O 21%, Nb 20%"}, {"frequency_cm-1": 161, "symmetry": "B", "area_percent_of_strongest": 7, "kinetic_energy_and_motion": "Br 53%, Nb 23%, O 23%"}, {"frequency_cm-1": 179, "symmetry": "B", "area_percent_of_strongest": 4, "kinetic_energy_and_motion": "Br 89%"}, {"frequency_cm-1": 191, "symmetry": "A", "area_percent_of_strongest": 11, "kinetic_energy_and_motion": "O 39%, Nb 34%, Br 27%"}, {"frequency_cm-1": 193, "symmetry": "A", "area_percent_of_strongest": 18, "kinetic_energy_and_motion": "Br 83%"}, {"frequency_cm-1": 210, "symmetry": "B", "area_percent_of_strongest": 2, "kinetic_energy_and_motion": "O 48%, Br 34%, Nb 18%"}, {"frequency_cm-1": 227, "symmetry": "B", "area_percent_of_strongest": 3, "kinetic_energy_and_motion": "O 89%"}, {"frequency_cm-1": 232, "symmetry": "A", "area_percent_of_strongest": 17, "kinetic_energy_and_motion": "O 67%, Br 28%"}, {"frequency_cm-1": 237, "symmetry": "A", "area_percent_of_strongest": 10, "kinetic_energy_and_motion": "Br 34%, Nb 33%, O 33%"}, {"frequency_cm-1": 270, "symmetry": "A", "area_percent_of_strongest": 36, "kinetic_energy_and_motion": "Nb 77%"}, {"frequency_cm-1": 293, "symmetry": "B", "area_percent_of_strongest": 3, "kinetic_energy_and_motion": "Nb 62%, Br 34%"}, {"frequency_cm-1": 501, "symmetry": "B", "area_percent_of_strongest": 6, "kinetic_energy_and_motion": "O 92%; stretches Nb–O"}, {"frequency_cm-1": 508, "symmetry": "A", "area_percent_of_strongest": 100, "kinetic_energy_and_motion": "O 91%; stretches Nb–O"}], "optical_modes_by_where_symmetry_allows_them": {"Raman and infrared": "11A + 10B"}, "mean_electronic_permittivity": 5.43}, "ground_state": {"method": "r²SCAN+rVV10", "program": "dft", "energy_above_hull_meV_per_atom": 0, "magnetic_order": "none"}, "notes_on_the_results": {"notes": ["The line at 110 cm⁻¹ is 83% as strong as the strongest, so a small error could make them change places.", "In the vibration at 508 cm⁻¹, with the largest move of an atom taken as 0.1 Å, the first-order changes of length include −0.11 to +0.11 Å for Nb–O (1.82 to 2.06 Å long).", "For the three strongest lines, the sites with at least 15% of the kinetic energy are: O (91%) in the A line at 508 cm⁻¹; Nb (55%) and Br2 (31%) in the A line at 110 cm⁻¹; Nb (77%) in the A line at 270 cm⁻¹. An element's sites are numbered in the structure's order.", "With a least direct gap of only 1.24 eV in r²SCAN+rVV10, the Raman strengths are rough, and in our test a gap of 1.2 eV gave ZnO the wrong strongest line. They grow fast as a gap narrows, so any error in the gap shows in them, and a laser of 2.33 eV that is near the real gap, or above it, gives other strengths, by resonance.", "Polar modes are given at their transverse frequencies, with only the Raman area that is scattered within about 15 cm⁻¹ of those. Their longitudinal and oblique waves scatter at other frequencies, up to 837 cm⁻¹, and are left out of the lines, the total and the shares.", "The remaining notes are on the crystal's structure and ground state.", "At its size, the gap in r²SCAN+rVV10 is typically 20 to 40% too narrow, by our tests, and can be under half the real one."]}, "run_times": {"this_property": ["r²SCAN+rVV10 finite-difference Γ-point phonons with their ground state (8 atoms, 135 k-points): 74 s on 16 vCPUs (AMD EPYC).", "r²SCAN DFPT permittivity and Born charges with their ground state (8 atoms, 135 k-points, further k-points of its own for the field's response): 33 s on 16 vCPUs (AMD EPYC).", "r²SCAN DFPT Raman tensors and χ⁽²⁾ with their ground state (8 atoms, 144 k-points, 405-point k-mesh for the density and further k-points of its own for the field's response): 50 s on 16 vCPUs (AMD EPYC).", "Together these used 42 vCPU-minutes."]}}